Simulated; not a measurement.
{"formula": "TiSn7O16", "space_group": "Immm", "property": "doping limits", "method": {"name": "r²SCAN supercells of the charged native defects, at one k-point, corrected for their size, and set against HSE06's band edges", "program": "VASP 6.6.1, with our DFT code for the band edges and the permittivity, and pydefect 0.10.1 for the correction", "known_error": "Where two crystals' limits differed by 0.75 eV or more, the one with the lower value had reached the higher measured carrier density in 26 of 26 p-type pairs, mostly against three oxides, and 36 of 47 n-type ones, and in wide gaps the limits can be too hopeful by 0.7 eV or more."}, "notes": ["The limits are from vacancies of Ti, Sn and O; interstitial Ti, Sn and O; the antisites O on Ti, O on Sn, Ti on O, Sn on O and Sn on Ti. Of the sites of Sn and O, only three each were calculated. Net charges are in brackets, with any spin. With its electrons paired, each is taken at its usual charges, or, if it has none, at growing charges of both signs, up to one that is too great for it, and beyond 4 only as far as its ions' full charges lead. Unpaired electrons are tried where one of those states has a level for them. A listed state needn't be the defect's stable one anywhere in the gap, and at a high charge may include carriers that the host traps beside it. The supercell has 96 atoms, and its images lie 9.5 Å apart. There, at one mean-value k-point, away from Γ, VASP relaxed 123 defect structures with PBEsol, and then, with r²SCAN, each defect's best at each charge that it held. A relaxation stops, often at its first step in the second functional, once it is predicted to gain under 4 meV more in the first or 8 meV in the second, and that gain is counted. One that runs out of steps may have up to 50 meV left. The size correction (after Kumagai and Oba) uses a static permittivity of 13.3 to 18.1 by axis.", "A limit is the Fermi level at which the first of these native defects costs nothing, and says nothing of whether a dopant dissolves or is shallow.", "The remaining notes are on the crystal's structure and ground state.", "The gap in r²SCAN is typically 20 to 30% too narrow, by our tests."], "caution": "Some of these results are doubtful; see the notes after them.", "values": {"host_band_gap_eV": 3.39, "p_type_limit_above_valence_band_eV": 0.79, "n_type_limit_below_conduction_band_eV": -1.33, "growth_for_these_limits": "the best for each doping", "are_only_lower_bounds": true}, "structure": {"cell": {"a": 6.7, "b": 6.708, "c": 12.692}, "sites": [["Ti", "2a", 0, 0, 0], ["Sn", "2c", 0.5, 0.5, 0], ["Sn", "4i", 0, 0, 0.2474], ["Sn", "4j", 0.5, 0, 0.1236], ["Sn", "4j", 0.5, 0, 0.3757], ["O", "4e", 0.2988, 0, 0], ["O", "4f", 0.1955, 0.5, 0], ["O", "8l", 0, 0.1904, 0.1189], ["O", "8l", 0, 0.1944, 0.374], ["O", "8m", 0.3058, 0, 0.2499]], "relaxed_in": "r²SCAN", "starting_structure": "an ordered model of a disordered alloy, made by putting other elements into a structure from the Materials Project or the Crystallography Open Database and relaxing it with the learned potential PET-OMat"}, "ground_state": {"method": "r²SCAN", "program": "our DFT code", "energy_above_hull_meV_per_atom": 15, "magnetic_order": "none"}, "notes_on_the_results": {"notes": ["Aligned by the mean electrostatic potential, HSE06's valence-band top lies 0.86 eV below r²SCAN's, and its conduction-band bottom 0.18 eV above r²SCAN's, whose gap is 2.35 eV with the supercell's settings. These values leave out spin–orbit coupling, which hardly changes the ground state's gap. HSE06 can make a gap this wide too narrow, and both limits too hopeful. In our tests the limits were up to 0.7 eV too hopeful in main-group oxides and nitrides, and the gaps fell shortest in salts, while those of titanates and a tantalate were about right. The chemical potentials are bounded by the crystal's competing phases, calculated in our DFT code with r²SCAN at 0 K, and by O₂ at 1000 K and 1 bar, with free energies from CODATA and the NIST-JANAF tables. Any lower form of its own formula is ignored. These energies put the crystal 15 meV per atom above its competing phases of other formulas, which is within the functional's error, so it is taken as level with them, which narrows the chemical potentials' range or fixes them.", "p-type limit: 0.79 eV, counted from the valence-band top into the gap. With the Fermi level there, interstitial Ti (4+) costs nothing. This is with chemical potentials, counted from the elements at 0 K, of −7.78 eV for Ti, −3.41 eV for Sn and −1.10 eV for O, in equilibrium with O₂ gas at 1000 K and 1 bar, solid SnO₂ from the Materials Project and solid TiO₂ from the Materials Project.", "In that growth, with the Fermi level at the valence-band top, the formation energies, in the order in which the donors would pin it, are −3.15 eV for interstitial Ti (4+), −1.56 eV for the O vacancy (2+), −3.53 eV for Ti on O (6+), −2.28 eV for interstitial Sn (4+), −1.17 eV for interstitial Ti (3+, spin 1/2), −1.64 eV for Ti on O (5+, spin 1/2), −0.59 eV for Sn on O (6+), −0.43 eV for Sn on O (5+, spin 1/2), −0.32 eV for Sn on O (4+), 0.37 eV for interstitial Sn (3+, spin 1/2), 0.60 eV for Ti on O (4+), 2.19 eV for Sn on O (3+, spin 1/2), 2.47 eV for Ti on O (3+, spin 1/2), 1.03 eV for the O vacancy (+, spin 1/2), 3.97 eV for interstitial Sn (2+), 4.50 eV for Sn on O (2+), 4.73 eV for Ti on O (2+, spin 1), 7.37 eV for Ti on O (+, spin 1/2) and 8.90 eV for O on Ti (+, spin 1/2). Interstitial Ti (4+) has 6 O at 1.86 to 2.11 Å.", "n-type limit: −1.33 eV, counted from the conduction-band bottom into the gap, and so inside the band. Only with the Fermi level there would the Sn vacancy (4−) cost nothing. This is with chemical potentials, counted from the elements at 0 K, of −4.37 eV for Ti, 0.00 eV for Sn and −2.80 eV for O, in equilibrium with elemental Sn, solid SnO₂ from the Materials Project and solid TiO₂ from the Materials Project.", "In that growth, with the Fermi level at the conduction-band bottom, the formation energies, in the order in which the acceptors would pin it, are 5.30 eV for the Sn vacancy (4−), 6.26 eV for the Ti vacancy (4−), 4.38 eV for interstitial O (2−), 6.78 eV for the Sn vacancy (3−, spin 1/2), 9.57 eV for O on Sn (4−), 7.51 eV for the Ti vacancy (3−, spin 1/2), 11.33 eV for O on Ti (4−), 10.33 eV for O on Sn (3−, spin 1/2), 11.41 eV for O on Ti (3−, spin 1/2), 4.99 eV for interstitial O (−, spin 1/2), 10.94 eV for O on Sn (2−), 11.71 eV for O on Ti (2−), 12.55 eV for O on Sn (−, spin 1/2) and 12.98 eV for O on Ti (−, spin 1/2). Around the Sn vacancy (4−), its 6 nearest O (at first 2.06 Å away) move about 0.15 Å outwards.", "O on Ti (2+), O on Sn (2+) and O on Sn (+) are left out, since each doesn't hold that charge here, and takes electrons from the valence band or from distant atoms. O on Ti (6−), O on Ti (5−), O on Sn (6−), O on Sn (5−), Ti on O (2−), Ti on O (−), Sn on O (2−), Sn on O (−), Sn on Ti (2−) and Sn on Ti (−) are left out, since each doesn't hold that charge here, and gives electrons to the conduction band or to distant atoms. Whether a defect holds a charge was tested only in PBEsol or r²SCAN, so a state that is left out might be held with the Fermi level between r²SCAN's band edge and HSE06's. Both limits lie beyond r²SCAN's own band edges, so such a state could pin the Fermi level sooner. Ti on Sn wasn't calculated, being neutral at the ions' usual charges. But such an added ion may take another charge, so a limit may be too hopeful. One of the runs for each of O on Ti (4−) and O on Sn (4−) gave no usable energy, so a cheaper form may have been missed. A hole or an electron in a wide orbital that is made of a band's own states is taken to move with that band's edge from r²SCAN to HSE06. The formation energies above include that change, which is 0.36 eV for interstitial Sn (2+). Far inside a band, a charge state that wasn't calculated can form first. So may one that the defect doesn't hold at the band's edge. Such a limit can therefore be too hopeful, by up to about 1 eV.", "A self-trapped electron in the perfect crystal, which isn't counted here, costs nothing with the Fermi level 0.21 eV below the conduction-band bottom, so by this method it pins the Fermi level there first.", "A separate study of Ti on Sn found a state at a charge of −1 that isn't counted here. In the same growth it would put the n-type limit at −0.55 eV, so the one that is given may be too hopeful."]}, "run_times": {"this_property": ["Our DFT code, r²SCAN single point (24 atoms, 32 k-points): 19 s on 4 vCPUs (Intel Xeon).", "Our DFT code, HSE06 single point (24 atoms, 32 k-points): 62 s on 16 vCPUs (AMD EPYC).", "Our DFT code, r²SCAN single point with band energies (24 atoms, 75 k-points, bands at 4 k-points): 23 s on 4 vCPUs (Intel Xeon).", "Our DFT code, r²SCAN DFPT Γ-point phonons, permittivity and Born charges with their ground state (24 atoms, 72 k-points, further k-points of its own for the field's response): 95 s on 16 vCPUs (AMD EPYC).", "pydefect, finite-size charge corrections, 154 runs: 2 to 4 s each on 4 vCPUs, summing to 7.2 min.", "Its runs, timed or not, include those on the perfect crystal, and any on an element, but not those behind its hull of competing phases."]}}